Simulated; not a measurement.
{"formula": "Pb2NbO2(SeO3)2Cl", "space_group": "P2_1", "property": "the gap in a hybrid made for molecules, with unscreened exchange at long range", "method": {"name": "a long-range corrected hybrid, starting from the crystal as relaxed in r²SCAN", "program": "dft", "settings": {"hybrid": "CAM-B3LYP"}, "run_in": "CAM-B3LYP", "as_run": ["The DFT code calculated the crystal as relaxed in r²SCAN, with no atom moved, in CAM-B3LYP, which has 19% exact exchange at short range and 65% at long range, with parameters fitted to molecules."], "in_general": "CAM-B3LYP (Yanai et al., 2004) and LC-ωPBE (Vydrov and Scuseria, 2006) lack a crystal's screening. Spin–orbit coupling and zero-point motion are left out. Allowing for those, in our tests CAM-B3LYP's gaps were 1 to 3 eV too wide in semiconductors and main-group oxides, and LC-ωPBE's 4 to 5, reaching 5 and 7 with partly filled d shells. CAM-B3LYP was within about 1 eV in alkali halides and alkaline-earth fluorides. The DFT code gives the levels and the moments. Our own scripts find the band edges, taking levels between the k-mesh's points from a like hybrid of shorter range.", "caveats": ["Spin–orbit coupling, which is left out, may narrow this gap. In our tests on 186 insulators with lead, pooled over methods from PBE and r²SCAN to hybrids and G₀W₀, it took 0.3 eV off the gap in the median, and up to 1.4."]}, "notes": ["The DFT code calculated the crystal as relaxed in r²SCAN, with no atom moved, in CAM-B3LYP, which has 19% exact exchange at short range and 65% at long range, with parameters fitted to molecules."], "values": {"band_gap_by_CAM-B3LYP_in_eV": 6.57}, "structure": {"cell": {"a": 8.656, "b": 5.429, "c": 10.803, "beta": 112.31}, "sites": [["Pb", "2a", 0.1837, 0, 0.202], ["Pb", "2a", 0.3122, 0.4523, 0.5213], ["Nb", "2a", 0.342, 0.4465, 0.9302], ["Se", "2a", 0.1142, 0.9479, 0.7932], ["Se", "2a", 0.483, 0.4443, 0.2715], ["Cl", "2a", 0.1421, 0.9306, 0.4523], ["O", "2a", 0.0918, 0.3998, 0.2654], ["O", "2a", 0.1262, 0.2184, 0.8807], ["O", "2a", 0.1759, 0.7344, 0.923], ["O", "2a", 0.3185, 0.3815, 0.1267], ["O", "2a", 0.3289, 0.505, 0.7648], ["O", "2a", 0.421, 0.6967, 0.3339], ["O", "2a", 0.4383, 0.2198, 0.3672], ["O", "2a", 0.4695, 0.1415, 0.9637]], "relaxed_in": "r²SCAN", "starting_structure": "a measured one from the Crystallography Open Database"}, "notes_on_the_results": {"notes": ["Band gap (CAM-B3LYP): 6.57 eV, indirect, from the zone-boundary point k = (0, 0.5, 0.5) to Γ. The least direct gap is 6.80 eV, at the zone-boundary point k = (0, 0, 0.5). Spin–orbit coupling, which is left out, may narrow this gap. In our tests on 186 insulators with lead, pooled over methods from PBE and r²SCAN to hybrids and G₀W₀, it took 0.3 eV off the gap in the median, and up to 1.4. r²SCAN's own gap is 2.77 eV, from a point near k = (0, 0.38, 0.5) to Γ, and its least direct gap is 2.87 eV. Here k is in the reciprocal axes of the conventional cell."]}, "run_times": {"this_calculation": ["CAM-B3LYP single point (28 atoms, 30 k-points): 2.3 min on 32 vCPUs (AMD EPYC).", "The DFT code, double-range-separated hybrid single point with band energies (28 atoms, 30 k-points, bands at 7 k-points): 4.8 min on 32 vCPUs (AMD EPYC).", "Together these used 3.8 vCPU-hours."]}}